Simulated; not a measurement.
{"series": "Core levels of the products of the adsorption of the dimethylaminosilanes on bare Si(100), with buckled dimers (p(2×2))", "what_changes": "the number of amino groups", "about": "These values are gathered from the members' own records, and the series may have further members that aren't given here. A pair of members is compared in the methods that have both. The methods disagree on it if two put it in opposite orders, each by more than any stated margin, and it's otherwise too close to tell if one is within that margin. Signs are counted likewise. A percentage is null where the mean size is within the margin. Agreement between methods doesn't show that they're right.", "quantities": [{"quantity": "Si 2p3/2 binding energy from the clean face's vacuum level, in eV", "methods_and_checks": ["Plane-wave PAW DFT in VASP 6.6.1, as the difference of total energies with and without a core hole, corrected on a surface for the hole's periodic images. Each functional takes the same structure, which r²SCAN+rVV10 in our DFT code relaxed, mostly from a learned potential's proposal. Each element's binding energies are tied to one measured line, so the functionals' agreement on their size shows little, and it's their changes between members that test them. The runs have a frozen core, and on our test molecules r²SCAN's 2p shifts of Al, Si, P and S were on average 6 to 7% larger than all-electron PySCF's, by up to 0.6 eV, and some metals' were off by as large a share or more. A small shift whose initial- and final-state parts nearly cancel can be off by a larger one. A member with unlike atoms of an element gives the sort that its note names. Unless the quantity names an element, that atom can be of another element from one member to the next, as the one that binds comes first. Outside metals each face has its own zero, its vacuum level, so a change of binding energy between faces includes that of their potentials, and spectra wouldn't show it as it stands. Members can differ in their site and coverage, and their own records have the known errors."], "members": [{"member": "SiH4", "note": "2p3/2 of Si in SiH3, bonded to 3 H, and to Si of the surface; its own record has a doubt; its sort is unchecked against measurements", "r²SCAN": 105.26, "HSE06": 105.29, "PBEsol": 105.2}, {"member": "SiH3(NMe2)", "note": "2p3/2 of Si in SiH3, bonded to 3 H, and to Si of the surface; its sort is unchecked against measurements", "r²SCAN": 104.98, "HSE06": 104.98, "PBEsol": 104.96}, {"member": "SiH(NMe2)3", "note": "2p3/2 of Si in C4H13N2Si, bonded to H and 2 N, and to Si of the surface; its sort is unchecked against measurements", "r²SCAN": 106.23, "HSE06": 106.29, "PBEsol": 106.1}], "agreement": {"margin": 0.1, "all methods": {"on_each_member's_sign": {"agree": 3, "disagree": 0}, "on_each_pair's_order": {"agree": 3, "disagree": 0}}, "HSE06 against r²SCAN": {"on_each_member's_sign": {"agree": 3, "disagree": 0}, "on_each_pair's_order": {"agree": 3, "disagree": 0}, "mean_difference": 0.03, "mean_absolute_difference_as_percent_of_the_mean_size": 0.0, "mean_absolute_difference_in_changes_between_members_as_percent_of_their_mean_size": 4.8}, "PBEsol against r²SCAN": {"on_each_member's_sign": {"agree": 3, "disagree": 0}, "on_each_pair's_order": {"agree": 3, "disagree": 0}, "mean_difference": -0.07, "mean_absolute_difference_as_percent_of_the_mean_size": 0.1, "mean_absolute_difference_in_changes_between_members_as_percent_of_their_mean_size": 8.8}}}, {"quantity": "shift of the named atom's line from the free molecule's, in eV", "methods_and_checks": ["Plane-wave PAW DFT in VASP 6.6.1, as the difference of total energies with and without a core hole, corrected on a surface for the hole's periodic images. Each functional takes the same structure, which r²SCAN+rVV10 in our DFT code relaxed, mostly from a learned potential's proposal. Each element's binding energies are tied to one measured line, so the functionals' agreement on their size shows little, and it's their changes between members that test them. The runs have a frozen core, and on our test molecules r²SCAN's 2p shifts of Al, Si, P and S were on average 6 to 7% larger than all-electron PySCF's, by up to 0.6 eV, and some metals' were off by as large a share or more. A small shift whose initial- and final-state parts nearly cancel can be off by a larger one. A member with unlike atoms of an element gives the sort that its note names. Unless the quantity names an element, that atom can be of another element from one member to the next, as the one that binds comes first. Outside metals each face has its own zero, its vacuum level, so a change of binding energy between faces includes that of their potentials, and spectra wouldn't show it as it stands. Members can differ in their site and coverage, and their own records have the known errors."], "members": [{"member": "SiH4", "note": "2p3/2 of Si in SiH3, bonded to 3 H, and to Si of the surface; counted from free SiH4's Si bonded to 4 H; its own record has a doubt; its sort is unchecked against measurements", "r²SCAN": -1.84, "HSE06": -1.81, "PBEsol": -1.9}, {"member": "SiH3(NMe2)", "note": "2p3/2 of Si in SiH3, bonded to 3 H, and to Si of the surface; counted from free SiH3(NMe2)'s Si bonded to 3 H and N; its sort is unchecked against measurements", "r²SCAN": -1.73, "HSE06": -1.75, "PBEsol": -1.72}, {"member": "SiH(NMe2)3", "note": "2p3/2 of Si in C4H13N2Si, bonded to H and 2 N, and to Si of the surface; counted from free SiH(NMe2)3's Si bonded to H and 3 N; its sort is unchecked against measurements", "r²SCAN": 0.07, "HSE06": 0.08, "PBEsol": 0.01}], "agreement": {"margin": 0.1, "all methods": {"on_each_member's_sign": {"agree": 2, "disagree": 0, "too_close_to_tell": 1}, "on_each_pair's_order": {"agree": 2, "disagree": 0, "too_close_to_tell": 1}}, "HSE06 against r²SCAN": {"on_each_member's_sign": {"agree": 2, "disagree": 0, "too_close_to_tell": 1}, "on_each_pair's_order": {"agree": 2, "disagree": 0, "too_close_to_tell": 1}, "mean_difference": 0.00667, "mean_absolute_difference_as_percent_of_the_mean_size": 1.6, "mean_absolute_difference_in_changes_between_members_as_percent_of_their_mean_size": 2.6}, "PBEsol against r²SCAN": {"on_each_member's_sign": {"agree": 2, "disagree": 0, "too_close_to_tell": 1}, "on_each_pair's_order": {"agree": 3, "disagree": 0}, "mean_difference": -0.0367, "mean_absolute_difference_as_percent_of_the_mean_size": 3.6, "mean_absolute_difference_in_changes_between_members_as_percent_of_their_mean_size": 3.7}}}, {"quantity": "shift from the substrate's own line, of a surface atom that the species has changed, in eV", "methods_and_checks": ["Plane-wave PAW DFT in VASP 6.6.1, as the difference of total energies with and without a core hole, corrected on a surface for the hole's periodic images. Each functional takes the same structure, which r²SCAN+rVV10 in our DFT code relaxed, mostly from a learned potential's proposal. Each element's binding energies are tied to one measured line, so the functionals' agreement on their size shows little, and it's their changes between members that test them. The runs have a frozen core, and on our test molecules r²SCAN's 2p shifts of Al, Si, P and S were on average 6 to 7% larger than all-electron PySCF's, by up to 0.6 eV, and some metals' were off by as large a share or more. A small shift whose initial- and final-state parts nearly cancel can be off by a larger one. A member with unlike atoms of an element gives the sort that its note names. Unless the quantity names an element, that atom can be of another element from one member to the next, as the one that binds comes first. Outside metals each face has its own zero, its vacuum level, so a change of binding energy between faces includes that of their potentials, and spectra wouldn't show it as it stands. Members can differ in their site and coverage, and their own records have the known errors."], "members": [{"member": "SiH4", "note": "2p3/2 of surface Si bonded to 3 Si, and to Si of the species; its own record has a doubt; its sort is unchecked against measurements", "r²SCAN": 0.19, "HSE06": 0.23, "PBEsol": 0.17}, {"member": "SiH3(NMe2)", "note": "2p3/2 of surface Si bonded to 3 Si, and to N of the species; its sort is unchecked against measurements", "r²SCAN": 0.63, "HSE06": 0.64, "PBEsol": 0.56}, {"member": "SiH(NMe2)3", "note": "2p3/2 of surface Si bonded to 3 Si, and to N of the species; the mean of 1 at 0.54 and 1 at 0.77 in r²SCAN; its sort is unchecked against measurements", "r²SCAN": 0.65, "HSE06": 0.67, "PBEsol": 0.58}], "agreement": {"margin": 0.1, "all methods": {"on_each_member's_sign": {"agree": 3, "disagree": 0}, "on_each_pair's_order": {"agree": 2, "disagree": 0, "too_close_to_tell": 1}}, "HSE06 against r²SCAN": {"on_each_member's_sign": {"agree": 3, "disagree": 0}, "on_each_pair's_order": {"agree": 2, "disagree": 0, "too_close_to_tell": 1}, "mean_difference": 0.0233, "mean_absolute_difference_as_percent_of_the_mean_size": 4.8, "mean_absolute_difference_in_changes_between_members_as_percent_of_their_mean_size": 6.5}, "PBEsol against r²SCAN": {"on_each_member's_sign": {"agree": 3, "disagree": 0}, "on_each_pair's_order": {"agree": 2, "disagree": 0, "too_close_to_tell": 1}, "mean_difference": -0.0533, "mean_absolute_difference_as_percent_of_the_mean_size": 10.9, "mean_absolute_difference_in_changes_between_members_as_percent_of_their_mean_size": 10.9}}}, {"quantity": "N 1s binding energy from the clean face's vacuum level, in eV", "methods_and_checks": ["Plane-wave PAW DFT in VASP 6.6.1, as the difference of total energies with and without a core hole, corrected on a surface for the hole's periodic images. Each functional takes the same structure, which r²SCAN+rVV10 in our DFT code relaxed, mostly from a learned potential's proposal. Each element's binding energies are tied to one measured line, so the functionals' agreement on their size shows little, and it's their changes between members that test them. The runs have a frozen core, and on our test molecules r²SCAN's 2p shifts of Al, Si, P and S were on average 6 to 7% larger than all-electron PySCF's, by up to 0.6 eV, and some metals' were off by as large a share or more. A small shift whose initial- and final-state parts nearly cancel can be off by a larger one. A member with unlike atoms of an element gives the sort that its note names. Unless the quantity names an element, that atom can be of another element from one member to the next, as the one that binds comes first. Outside metals each face has its own zero, its vacuum level, so a change of binding energy between faces includes that of their potentials, and spectra wouldn't show it as it stands. Members can differ in their site and coverage, and their own records have the known errors."], "members": [{"member": "SiH3(NMe2)", "note": "1s of N in C2H6N, bonded to 2 C, and to Si of the surface; its sort is unchecked against measurements", "r²SCAN": 403.24, "HSE06": 403.22, "PBEsol": 403.32}, {"member": "SiH(NMe2)3", "note": "1s of N in C4H13N2Si, bonded to 2 C and Si, and to Si of the surface; its sort is unchecked against measurements", "r²SCAN": 405.25, "HSE06": 405.29, "PBEsol": 405.23}], "agreement": {"margin": 0.1, "all methods": {"on_each_member's_sign": {"agree": 2, "disagree": 0}, "on_each_pair's_order": {"agree": 1, "disagree": 0}}, "HSE06 against r²SCAN": {"on_each_member's_sign": {"agree": 2, "disagree": 0}, "on_each_pair's_order": {"agree": 1, "disagree": 0}, "mean_difference": 0.01, "mean_absolute_difference_as_percent_of_the_mean_size": 0.0, "mean_absolute_difference_in_changes_between_members_as_percent_of_their_mean_size": 3.0}, "PBEsol against r²SCAN": {"on_each_member's_sign": {"agree": 2, "disagree": 0}, "on_each_pair's_order": {"agree": 1, "disagree": 0}, "mean_difference": 0.03, "mean_absolute_difference_as_percent_of_the_mean_size": 0.0, "mean_absolute_difference_in_changes_between_members_as_percent_of_their_mean_size": 5.0}}}, {"quantity": "C 1s binding energy from the clean face's vacuum level, in eV", "methods_and_checks": ["Plane-wave PAW DFT in VASP 6.6.1, as the difference of total energies with and without a core hole, corrected on a surface for the hole's periodic images. Each functional takes the same structure, which r²SCAN+rVV10 in our DFT code relaxed, mostly from a learned potential's proposal. Each element's binding energies are tied to one measured line, so the functionals' agreement on their size shows little, and it's their changes between members that test them. The runs have a frozen core, and on our test molecules r²SCAN's 2p shifts of Al, Si, P and S were on average 6 to 7% larger than all-electron PySCF's, by up to 0.6 eV, and some metals' were off by as large a share or more. A small shift whose initial- and final-state parts nearly cancel can be off by a larger one. A member with unlike atoms of an element gives the sort that its note names. Unless the quantity names an element, that atom can be of another element from one member to the next, as the one that binds comes first. Outside metals each face has its own zero, its vacuum level, so a change of binding energy between faces includes that of their potentials, and spectra wouldn't show it as it stands. Members can differ in their site and coverage, and their own records have the known errors."], "members": [{"member": "SiH3(NMe2)", "note": "1s of C in C2H6N, bonded to 3 H and N; its sort is unchecked against measurements", "r²SCAN": 290.56, "HSE06": 290.53, "PBEsol": 290.47}, {"member": "SiH(NMe2)3", "note": "1s of C in C4H13N2Si, bonded to 3 H and N; the mean of 1 at 291.01 and 3 at 291.47 in r²SCAN; its sort is unchecked against measurements", "r²SCAN": 291.35, "HSE06": 291.35, "PBEsol": 291.2}], "agreement": {"margin": 0.1, "all methods": {"on_each_member's_sign": {"agree": 2, "disagree": 0}, "on_each_pair's_order": {"agree": 1, "disagree": 0}}, "HSE06 against r²SCAN": {"on_each_member's_sign": {"agree": 2, "disagree": 0}, "on_each_pair's_order": {"agree": 1, "disagree": 0}, "mean_difference": -0.015, "mean_absolute_difference_as_percent_of_the_mean_size": 0.0, "mean_absolute_difference_in_changes_between_members_as_percent_of_their_mean_size": 3.8}, "PBEsol against r²SCAN": {"on_each_member's_sign": {"agree": 2, "disagree": 0}, "on_each_pair's_order": {"agree": 1, "disagree": 0}, "mean_difference": -0.12, "mean_absolute_difference_as_percent_of_the_mean_size": 0.0, "mean_absolute_difference_in_changes_between_members_as_percent_of_their_mean_size": 7.6}}}]}